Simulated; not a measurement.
{"material": "P6₃/mmc Co(0001) on P4/mmm FeNi(101)", "family": "joints between two conductors", "design": {"substrate": "FeNi", "film": "Co", "fit": 1}, "method": "One abrupt interface between two stoichiometric slabs in vacuum, at 0 K, with the film strained to the substrate. Indices are on the axes of each space group's standard setting. Each crystal was relaxed beforehand in r²SCAN+rVV10 in VASP. The learned potential PET-MAD ranked its faces and endings, and with D3 chose the arrangement, and but for magnetic metals and some other magnets set the film's thinning and inner displacements and each slab's far face, which DFT holds as they are. r²SCAN+rVV10 in our DFT code (PAW, 480 eV, dipole correction) relaxed up to 6 Å on each side of the interface, and the same atoms of each slab alone, for up to three pairs of endings. The values are those of the pair with the highest work of separation less the cost of its two cuts, which is the potential's less what the bare slabs gain in DFT.", "check_against_measurements": {"summary": "The works were compared with published values for 30 pairs. The 6 pairs of solid elements, whose values rest on estimated surface energies, were 0.27 J/m² off (root mean square), but the 24 of a metal on a carbide, nitride or boride, mostly measured as liquid drops and then raised by 28% (the median by which the solid metals' calculated surface energies exceed their liquids' measured surface tensions), were 1.3 J/m² too high on average, and their differences hardly beat predicting none (1.15 against 1.26 J/m²). The work functions of 41 faces, nearly all of elements, were 0.31 eV off, and 0.11 eV too low on average. Works between other compounds, and the distance, are unchecked. About a fifth of the library was added after this comparison: most of its magnets, ordered alloys and semimetals, every crystal of over 24 atoms, and those with Pr, Nd or a noble gas.", "properties": {"work of separation": {"bar": "missed, with an error in a change of 1.18 J/m², against a bar of 0.45 and 1.44 for predicting no change", "least_change_taken_as_resolved": "1.45 J/m²"}, "contact potential": {"bar": "missed, with an error in a change of 0.41 eV, against a bar of 0.30 and 0.82 for predicting no change", "least_change_taken_as_resolved": "0.45 eV"}}}, "warnings": ["r²SCAN often makes a magnetic metal's moments too large, as it may FeNi's.", "Only one relative direction of the two magnets' spins was tried, with their net moments parallel.", "Nothing tests how far the two crystals would react in time, or whether this interface could be grown. Other faces, endings or oxygen contents can give very different values."], "substrate": {"formula": "FeNi", "space_group": "P4/mmm", "lattice_lengths_A": [2.498, 2.498, 3.536], "face": "(101)", "cells_in_the_ending": 1, "outer_planes_before_relaxing": "FeNi, FeNi at 2.0 Å", "on_the_relaxed_bare_face": "each element's outermost atom lies at a depth of 0.0 Å for Fe and 0.1 Å for Ni", "bare_work_function_eV": 4.97}, "film": {"formula": "Co", "space_group": "P6_3/mmc", "lattice_lengths_A": [2.466, 2.466, 4.003], "face": "(0001)", "cells_in_the_ending": 1, "outer_planes_before_relaxing": "Co, Co at 2.0 Å", "note": "The lattice lengths are the unstrained crystal's, and the bare levels the strained film's.", "bare_work_function_eV": 5.02}, "fit": "2 cells of Co(0001) on 1 of FeNi(101), with [11-20] along [010], in 10.8 Å² and 24 atoms; the film is strained by +1.3% and +1.3% in the plane and −1.5% along its normal", "values": {"work_of_separation_J_per_m2": 5.05, "shortest_distance_across_A": 2.46, "contact_potential_eV": 0.06}, "standard_errors": {}, "definitions": {"work_of_separation_J_per_m2": "The energy to part the interface into two relaxed slabs, with the film still strained.", "shortest_distance_across_A": "The shortest distance between an atom of the substrate and one of the film.", "contact_potential_eV": "The film's work function less the substrate's, on the bare faces that join."}, "search": ["the learned potential PET-MAD, with D3's dispersion, relaxed 32 placings, and has a work of separation of 6.18 J/m² for this one", "FeNi ends, before relaxing and in one cell of its face, in FeNi, FeNi at 2.0 Å", "Co ends, before relaxing and in one cell of its face, in Co, Co at 2.0 Å", "FeNi's (101) is (111) on the fcc-like axes that are often used for it", "the potential has no spin, and was given Cr in place of Fe and Ni in place of Co", "in the search, magnetic FeNi kept its bulk's structure throughout", "in the search, ferromagnetic Co kept its bulk's structure throughout"], "other_endings": [], "bonding": "shortest distance across 2.46 Å (Co–Ni, the film's atom first); contacts within 1.17 times their covalent radii and 0.7 Å of both atoms' shortest: Co–Ni 27.7 per nm² at 2.46–2.52 Å, Co–Fe 27.7 per nm² at 2.49–2.50 Å", "magnetism": ["bulk FeNi is ferromagnetic, with 2.9 µB on Fe and 0.7 µB on Ni and 3.5 µB for each formula unit, which came lowest from 10 collinear starts in VASP's r²SCAN before it was relaxed, by 135 meV for each magnetic atom; longer and non-collinear orders weren't tried, and the real crystal's may differ", "in our DFT code's spheres, which differ from VASP's, its magnetic atoms nearest the interface have 3.0 µB on Fe and 0.8 µB on Ni, against 3.1 µB on Fe and 0.8 µB on Ni at the bare face; inside the slab they have 2.9 µB on Fe and 0.8 µB on Ni", "with spins started as in the bulk, the joined cell has 42.7 µB, and its parts 43.0"], "moments_of_the_structures_atoms_bohr_magnetons": [3.1, 0.79, 2.94, 0.78, 2.92, 0.76, 2.91, 0.76, 2.93, 0.76, 2.97, 0.8, 2.0, 1.91, 1.89, 1.91, 1.93, 1.95, 2.0, 1.9, 1.89, 1.91, 1.93, 1.91], "structure": {"cell_A": [[2.498, 0.0, 0.0], [0.0, 4.329, 0.0], [0.0, 0.0, 35.84]], "symbols": "Fe Ni Fe Ni Fe Ni Fe Ni Fe Ni Fe Ni Co Co Co Co Co Co Co Co Co Co Co Co", "substrate_atoms": 12, "positions_from_the_learned_potential_A": [[1.25, 0.73, 6.91], [0.0, 2.9, 6.91], [1.25, 2.17, 8.95], [0.0, 0.01, 8.95], [1.25, 3.61, 10.99], [0.0, 1.45, 10.99], [1.25, 0.73, 13.03], [0.0, 2.89, 13.03], [1.25, 2.17, 15.07], [0.0, 0.0, 15.07], [1.25, 3.61, 17.11], [0.0, 1.44, 17.11], [2.49, 2.92, 28.93], [1.24, 2.2, 26.96], [2.49, 2.92, 24.98], [1.24, 2.2, 23.01], [2.49, 2.92, 21.04], [1.24, 2.2, 19.07], [1.24, 0.76, 28.93], [2.49, 0.04, 26.96], [1.24, 0.76, 24.98], [2.49, 0.04, 23.01], [1.24, 0.76, 21.04], [2.49, 0.04, 19.07]], "relaxed_positions_A": [[1.25, 0.73, 6.91], [0.0, 2.9, 6.91], [1.25, 2.17, 8.95], [0.0, 0.01, 8.95], [1.25, 3.61, 10.99], [0.0, 1.45, 10.99], [1.25, 0.73, 13.02], [-0.0, 2.89, 13.02], [1.25, 2.17, 15.04], [-0.0, 0.01, 15.05], [1.25, 3.68, 17.09], [-0.0, 1.5, 17.08], [2.49, 2.92, 29.0], [1.24, 2.2, 27.03], [2.49, 2.92, 25.06], [1.24, 2.2, 23.11], [2.49, 2.92, 21.07], [1.24, 2.17, 19.08], [1.24, 0.75, 29.0], [2.49, 0.03, 27.03], [1.24, 0.75, 25.06], [2.49, 0.04, 23.1], [1.24, 0.75, 21.07], [2.49, 0.04, 19.13]], "largest_force_eV_per_A": 0.035}, "run_times": ["structure search with the learned potential PET-MAD and D3 (24 atoms): 35 s on 16 vCPUs (AMD EPYC).", "r²SCAN+rVV10 relaxation of a slab in our DFT code, 3 runs (12 to 24 atoms): 35 to 185 s each on 16 vCPUs (AMD EPYC, Intel Xeon).", "r²SCAN+rVV10 single point of a slab in our DFT code, 3 runs (12 to 24 atoms): 34 to 102 s each on 16 vCPUs (AMD EPYC)."]}